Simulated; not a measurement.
{"material": "amorphous Ta₀.₉Be₀.₁O₁.₄₃N₀.₆₁ on 4H-SiC", "family": "amorphous insulators on GaN and silicon carbide", "design": {"channel": "4H-SiC", "host": "Ta", "guest": "Be", "share": 0.1, "nitrogen": 0.3}, "what": "one periodic stack of amorphous Ta₀.₉Be₀.₁O₁.₄₃N₀.₆₁ and 4H-SiC(0001), with two interfaces", "formula": "Be3Ta29C120H24N23O53Si120", "method": "Quenched from the melt with the learned potential PET-MAD, and partly relaxed in r²SCAN with the channel's inner planes held. The barriers use this stack's line-up, HSE06 edges for the channel, and dielectric-dependent PBE0 edges for the vibrating glass. The channel is two mirrored halves, whose backs are capped with hydrogen and face each other across a gap.", "check_against_measurements": {"summary": "Barriers for holes were compared with 18 photoemission values from three groups, mostly of simple oxides on GaN. A change of insulator within one group's values was 0.63 eV off, against 1.03 eV for predicting no change, but among the metal oxides alone it was hardly better than predicting no change. Barriers for electrons failed the same check (1.6 eV off, no better than no change), and oxynitrides, the interface's own dipole and the other properties are unchecked.", "properties": {"barrier for holes": {"bar": "missed, with an error in a change of 0.63 eV, where 0.5 was allowed and predicting no change gives 1.03", "least_change_taken_as_resolved": "0.65 eV"}}, "failed": {"barrier for electrons": "an error in a change of 1.63 eV, against a bar of 0.50 and 1.60 for predicting no change"}}, "known_limit": "Against 12 measured cases on GaN and SiC, ten of this method's conduction edges were within about 0.8 eV, as often high as low. MgO's was about 3 eV too low, and that of an oxide of Al and Ti 1.5 eV too high. So a change in the barrier for electrons between insulators was no better than predicting none.", "caveats": ["By our own rule, a cell is partly crystallised if its cations' strongest Bragg peak is over half a perfect crystal's. Glassy ones have 0.15 to 0.4 of it, and some lie between.", "The hybrid's gaps of these glasses can miss those of real films by about 2 eV either way. Silica's is 9.9 eV against a measured 8.9 (Afanas'ev and Stesmans, 2000), and MgO's barriers on GaN are 2.3 eV for holes and 0.1 for electrons, against a measured 1.2 and 2.8 (Supardan and colleagues, 2019)."], "quench_ps": 13.8, "partly_crystallised": false, "strongest_bragg_peak_of_the_cations": 0.365, "barriers_ev": {"electrons": -0.512, "holes": 1.253}, "r2scan_gap_at_one_k_point_ev": 1.519, "largest_force_left_ev_angstrom": 0.071, "structure_from_learned_potential": {"lattice_angstrom": [[9.228, 5.328, 0.0], [-9.228, 5.328, 0.0], [0.0, 0.0, 45.087]], "sites_fractional": [["Si", 0.0012, 0.51, 0.608], ["Si", 0.1685, 0.8396, 0.6075], ["Si", 0.9997, 0.0034, 0.6071], ["Si", 0.1652, 0.3366, 0.6086], ["Si", 0.3295, 0.6696, 0.6084], ["Si", 0.3316, 0.1702, 0.6068], ["Si", 0.4975, 0.5048, 0.6086], ["Si", 0.6649, 0.8363, 0.6081], ["Si", 0.4996, 0.0098, 0.6087], ["Si", 0.6688, 0.3408, 0.6083], ["Si", 0.8279, 0.6726, 0.6072], ["Si", 0.8333, 0.1716, 0.6077], ["C", 0.1671, 0.6728, 0.5934], ["C", 0.3334, 0.0043, 0.5932], ["C", 0.1655, 0.1703, 0.5935], ["C", 0.3308, 0.5033, 0.5945], ["C", 0.4983, 0.839, 0.5956], ["C", 0.5001, 0.3379, 0.5948], ["C", 0.6627, 0.6706, 0.593], ["C", 0.8321, 0.0031, 0.5941], ["C", 0.6671, 0.1722, 0.5942], ["C", 0.8331, 0.5063, 0.5936], ["C", 0.9998, 0.8369, 0.5944], ["C", 0.9996, 0.3398, 0.5945], ["Si", 0.1667, 0.6676, 0.5519], ["Si", 0.3335, 0.0004, 0.5518], ["Si", 0.1664, 0.1674, 0.5519], ["Si", 0.3328, 0.5005, 0.5524], ["Si", 0.4996, 0.8343, 0.5527], ["Si", 0.5003, 0.3344, 0.5524], ["Si", 0.6658, 0.6671, 0.5518], ["Si", 0.833, 0.0003, 0.552], ["Si", 0.6667, 0.1676, 0.5522], ["Si", 0.8331, 0.5007, 0.552], ["Si", 0.0001, 0.8338, 0.5521], ["Si", 0.9999, 0.3346, 0.5524], ["C", 0.1667, 0.5, 0.5381], ["C", 0.3333, 0.8333, 0.5381], ["C", 0.1667, 1.0, 0.5381], ["C", 0.3333, 0.3333, 0.5381], ["C", 0.5, 0.6667, 0.5381], ["C", 0.5, 0.1667, 0.5381], ["C", 0.6667, 0.5, 0.5381], ["C", 0.8333, 0.8333, 0.5381], ["C", 0.6667, 1.0, 0.5381], ["C", 0.8333, 0.3333, 0.5381], ["C", 0.0, 0.6667, 0.5381], ["C", 0.0, 0.1667, 0.5381], ["Si", 0.1667, 0.5, 0.4961], ["Si", 0.3333, 0.8333, 0.4961], ["Si", 0.1667, 1.0, 0.4961], ["Si", 0.3333, 0.3333, 0.4961], ["Si", 0.5, 0.6667, 0.4961], ["Si", 0.5, 0.1667, 0.4961], ["Si", 0.6667, 0.5, 0.4961], ["Si", 0.8333, 0.8333, 0.4961], ["Si", 0.6667, 1.0, 0.4961], ["Si", 0.8333, 0.3333, 0.4961], ["Si", 0.0, 0.6667, 0.4961], ["Si", 0.0, 0.1667, 0.4961], ["C", 0.1667, 0.6667, 0.4821], ["C", 0.3333, 0.0, 0.4821], ["C", 0.1667, 0.1667, 0.4821], ["C", 0.3333, 0.5, 0.4821], ["C", 0.5, 0.8333, 0.4821], ["C", 0.5, 0.3333, 0.4821], ["C", 0.6667, 0.6667, 0.4821], ["C", 0.8333, 0.0, 0.4821], ["C", 0.6667, 0.1667, 0.4821], ["C", 0.8333, 0.5, 0.4821], ["C", 0.0, 0.8333, 0.4821], ["C", 0.0, 0.3333, 0.4821], ["Si", 0.1667, 0.6667, 0.4403], ["Si", 0.3333, 0.0, 0.4403], ["Si", 0.1667, 0.1667, 0.4403], ["Si", 0.3333, 0.5, 0.4403], ["Si", 0.5, 0.8333, 0.4403], ["Si", 0.5, 0.3333, 0.4403], ["Si", 0.6667, 0.6667, 0.4403], ["Si", 0.8333, 0.0, 0.4403], ["Si", 0.6667, 0.1667, 0.4403], ["Si", 0.8333, 0.5, 0.4403], ["Si", 0.0, 0.8333, 0.4403], ["Si", 0.0, 0.3333, 0.4403], ["C", 1.0, 0.5, 0.4264], ["C", 0.1667, 0.8333, 0.4264], ["C", 0.0, 0.0, 0.4264], ["C", 0.1667, 0.3333, 0.4264], ["C", 0.3333, 0.6667, 0.4264], ["C", 0.3333, 0.1667, 0.4264], ["C", 0.5, 0.5, 0.4264], ["C", 0.6667, 0.8333, 0.4264], ["C", 0.5, 1.0, 0.4264], ["C", 0.6667, 0.3333, 0.4264], ["C", 0.8333, 0.6667, 0.4264], ["C", 0.8333, 0.1667, 0.4264], ["Si", 1.0, 0.5, 0.3844], ["Si", 0.1667, 0.8333, 0.3844], ["Si", 0.0, 0.0, 0.3844], ["Si", 0.1667, 0.3333, 0.3844], ["Si", 0.3333, 0.6667, 0.3844], ["Si", 0.3333, 0.1667, 0.3844], ["Si", 0.5, 0.5, 0.3844], ["Si", 0.6667, 0.8333, 0.3844], ["Si", 0.5, 1.0, 0.3844], ["Si", 0.6667, 0.3333, 0.3844], ["Si", 0.8333, 0.6667, 0.3844], ["Si", 0.8333, 0.1667, 0.3844], ["C", 0.1667, 0.6667, 0.3704], ["C", 0.3333, 0.0, 0.3704], ["C", 0.1667, 0.1667, 0.3704], ["C", 0.3333, 0.5, 0.3704], ["C", 0.5, 0.8333, 0.3704], ["C", 0.5, 0.3333, 0.3704], ["C", 0.6667, 0.6667, 0.3704], ["C", 0.8333, 0.0, 0.3704], ["C", 0.6667, 0.1667, 0.3704], ["C", 0.8333, 0.5, 0.3704], ["C", 0.0, 0.8333, 0.3704], ["C", 0.0, 0.3333, 0.3704], ["H", 0.1667, 0.6667, 0.3467], ["H", 0.3333, 0.0, 0.3467], ["H", 0.1667, 0.1667, 0.3467], ["H", 0.3333, 0.5, 0.3467], ["H", 0.5, 0.8333, 0.3467], ["H", 0.5, 0.3333, 0.3467], ["H", 0.6667, 0.6667, 0.3467], ["H", 0.8333, 0.0, 0.3467], ["H", 0.6667, 0.1667, 0.3467], ["H", 0.8333, 0.5, 0.3467], ["H", 0.0, 0.8333, 0.3467], ["H", 0.0, 0.3333, 0.3467], ["Si", 0.9966, 0.4958, 0.0003], ["Si", 0.167, 0.8329, 0.0002], ["Si", 0.9973, 0.9971, 0.9992], ["Si", 0.1657, 0.3345, 0.0009], ["Si", 0.33, 0.6622, 0.0011], ["Si", 0.3351, 0.1697, 0.9973], ["Si", 0.5001, 0.5007, 0.9986], ["Si", 0.6653, 0.8306, 0.9994], ["Si", 0.4952, 0.9974, 1.0], ["Si", 0.6641, 0.3326, 0.0002], ["Si", 0.833, 0.6695, 0.9991], ["Si", 0.829, 0.1653, 0.001], ["C", 0.1638, 0.6637, 0.0142], ["C", 0.3317, 0.0023, 0.0138], ["C", 0.1659, 0.1654, 0.0123], ["C", 0.3337, 0.499, 0.0147], ["C", 0.4984, 0.8311, 0.0136], ["C", 0.4988, 0.3335, 0.0136], ["C", 0.6663, 0.6664, 0.014], ["C", 0.831, 0.9985, 0.0135], ["C", 0.6623, 0.1652, 0.0143], ["C", 0.8319, 0.5005, 0.0132], ["C", 1.0, 0.8328, 0.0139], ["C", 0.9972, 0.3309, 0.0149], ["Si", 0.166, 0.666, 0.0559], ["Si", 0.3332, 0.0012, 0.0554], ["Si", 0.1669, 0.1661, 0.055], ["Si", 0.3339, 0.5, 0.056], ["Si", 0.5, 0.8329, 0.0556], ["Si", 0.4995, 0.3332, 0.0553], ["Si", 0.6665, 0.6665, 0.0555], ["Si", 0.8328, 0.9994, 0.0555], ["Si", 0.6654, 0.1663, 0.0559], ["Si", 0.833, 0.5004, 0.0555], ["Si", 1.0, 0.8333, 0.0556], ["Si", 0.9996, 0.333, 0.0561], ["C", 0.1667, 0.5, 0.0697], ["C", 0.3333, 0.8333, 0.0697], ["C", 0.1667, 1.0, 0.0697], ["C", 0.3333, 0.3333, 0.0697], ["C", 0.5, 0.6667, 0.0697], ["C", 0.5, 0.1667, 0.0697], ["C", 0.6667, 0.5, 0.0697], ["C", 0.8333, 0.8333, 0.0697], ["C", 0.6667, 1.0, 0.0697], ["C", 0.8333, 0.3333, 0.0697], ["C", 0.0, 0.6667, 0.0697], ["C", 0.0, 0.1667, 0.0697], ["Si", 0.1667, 0.5, 0.1117], ["Si", 0.3333, 0.8333, 0.1117], ["Si", 0.1667, 1.0, 0.1117], ["Si", 0.3333, 0.3333, 0.1117], ["Si", 0.5, 0.6667, 0.1117], ["Si", 0.5, 0.1667, 0.1117], ["Si", 0.6667, 0.5, 0.1117], ["Si", 0.8333, 0.8333, 0.1117], ["Si", 0.6667, 1.0, 0.1117], ["Si", 0.8333, 0.3333, 0.1117], ["Si", 0.0, 0.6667, 0.1117], ["Si", 0.0, 0.1667, 0.1117], ["C", 0.1667, 0.6667, 0.1257], ["C", 0.3333, 0.0, 0.1257], ["C", 0.1667, 0.1667, 0.1257], ["C", 0.3333, 0.5, 0.1257], ["C", 0.5, 0.8333, 0.1257], ["C", 0.5, 0.3333, 0.1257], ["C", 0.6667, 0.6667, 0.1257], ["C", 0.8333, 0.0, 0.1257], ["C", 0.6667, 0.1667, 0.1257], ["C", 0.8333, 0.5, 0.1257], ["C", 0.0, 0.8333, 0.1257], ["C", 0.0, 0.3333, 0.1257], ["Si", 0.1667, 0.6667, 0.1675], ["Si", 0.3333, 0.0, 0.1675], ["Si", 0.1667, 0.1667, 0.1675], ["Si", 0.3333, 0.5, 0.1675], ["Si", 0.5, 0.8333, 0.1675], ["Si", 0.5, 0.3333, 0.1675], ["Si", 0.6667, 0.6667, 0.1675], ["Si", 0.8333, 0.0, 0.1675], ["Si", 0.6667, 0.1667, 0.1675], ["Si", 0.8333, 0.5, 0.1675], ["Si", 0.0, 0.8333, 0.1675], ["Si", 0.0, 0.3333, 0.1675], ["C", 1.0, 0.5, 0.1814], ["C", 0.1667, 0.8333, 0.1814], ["C", 0.0, 0.0, 0.1814], ["C", 0.1667, 0.3333, 0.1814], ["C", 0.3333, 0.6667, 0.1814], ["C", 0.3333, 0.1667, 0.1814], ["C", 0.5, 0.5, 0.1814], ["C", 0.6667, 0.8333, 0.1814], ["C", 0.5, 1.0, 0.1814], ["C", 0.6667, 0.3333, 0.1814], ["C", 0.8333, 0.6667, 0.1814], ["C", 0.8333, 0.1667, 0.1814], ["Si", 1.0, 0.5, 0.2234], ["Si", 0.1667, 0.8333, 0.2234], ["Si", 0.0, 0.0, 0.2234], ["Si", 0.1667, 0.3333, 0.2234], ["Si", 0.3333, 0.6667, 0.2234], ["Si", 0.3333, 0.1667, 0.2234], ["Si", 0.5, 0.5, 0.2234], ["Si", 0.6667, 0.8333, 0.2234], ["Si", 0.5, 1.0, 0.2234], ["Si", 0.6667, 0.3333, 0.2234], ["Si", 0.8333, 0.6667, 0.2234], ["Si", 0.8333, 0.1667, 0.2234], ["C", 0.1667, 0.6667, 0.2374], ["C", 0.3333, 0.0, 0.2374], ["C", 0.1667, 0.1667, 0.2374], ["C", 0.3333, 0.5, 0.2374], ["C", 0.5, 0.8333, 0.2374], ["C", 0.5, 0.3333, 0.2374], ["C", 0.6667, 0.6667, 0.2374], ["C", 0.8333, 0.0, 0.2374], ["C", 0.6667, 0.1667, 0.2374], ["C", 0.8333, 0.5, 0.2374], ["C", 0.0, 0.8333, 0.2374], ["C", 0.0, 0.3333, 0.2374], ["H", 0.1667, 0.6667, 0.2611], ["H", 0.3333, 0.0, 0.2611], ["H", 0.1667, 0.1667, 0.2611], ["H", 0.3333, 0.5, 0.2611], ["H", 0.5, 0.8333, 0.2611], ["H", 0.5, 0.3333, 0.2611], ["H", 0.6667, 0.6667, 0.2611], ["H", 0.8333, 0.0, 0.2611], ["H", 0.6667, 0.1667, 0.2611], ["H", 0.8333, 0.5, 0.2611], ["H", 0.0, 0.8333, 0.2611], ["H", 0.0, 0.3333, 0.2611], ["O", 0.3909, 0.4459, 0.8128], ["O", 0.9898, 0.477, 0.964], ["Ta", 0.8015, 0.3023, 0.9367], ["Ta", 0.1568, 0.482, 0.9362], ["Ta", 0.0026, 0.1638, 0.6656], ["Be", 0.7408, 0.6927, 0.8154], ["O", 0.9799, 0.9795, 0.9634], ["Ta", 0.4559, 0.6784, 0.8008], ["O", 0.7906, 0.2953, 0.8588], ["O", 0.8804, 0.8393, 0.8114], ["O", 0.9617, 0.8595, 0.7345], ["Ta", 0.3138, 0.0171, 0.6715], ["O", 0.9645, 0.7949, 0.9068], ["O", 0.6716, 0.7043, 0.913], ["N", 0.0615, 0.2788, 0.8165], ["N", 0.8336, 0.1659, 0.6468], ["O", 0.6889, 0.4372, 0.7417], ["N", 0.8202, 0.4639, 0.9087], ["N", 0.8101, 0.6739, 0.6451], ["O", 0.167, 0.3554, 0.9653], ["Ta", 0.0973, 0.0656, 0.7349], ["N", 0.5041, 0.5024, 0.9609], ["N", 0.3247, 0.1749, 0.7469], ["O", 0.6748, 0.9294, 0.7453], ["O", 0.6082, 0.7082, 0.8238], ["N", 0.4102, 0.4157, 0.7113], ["O", 0.3023, 0.7209, 0.7464], ["O", 0.1923, 0.1691, 0.9082], ["O", 0.6209, 0.4658, 0.86], ["O", 0.5021, 0.0395, 0.6451], ["Ta", 0.1715, 0.6935, 0.7758], ["N", 0.3202, 0.8534, 0.6931], ["O", 0.4968, 0.1885, 0.6926], ["Be", 0.5003, 0.3486, 0.9485], ["O", 0.8389, 0.6909, 0.9631], ["N", 0.0105, 0.5439, 0.6459], ["Be", 0.3223, 0.1495, 0.9228], ["O", 0.9873, 0.3118, 0.9204], ["N", 0.4991, 0.5202, 0.6463], ["O", 0.9951, 0.0083, 0.644], ["O", 0.4629, 0.8055, 0.9197], ["O", 0.4884, 0.2992, 0.9139], ["O", 0.992, 0.0596, 0.8559], ["Ta", 0.6988, 0.198, 0.6711], ["Ta", 0.769, 0.4212, 0.7824], ["Ta", 0.8873, 0.658, 0.7277], ["O", 0.3578, 0.1948, 0.961], ["N", 0.1657, 0.3954, 0.7564], ["O", 0.8124, 0.1735, 0.9653], ["O", 0.0248, 0.5803, 0.8585], ["O", 0.1873, 0.8557, 0.6443], ["N", 0.0666, 0.0915, 0.7764], ["O", 0.496, 0.2045, 0.8524], ["O", 0.8287, 0.2441, 0.7555], ["N", 0.1559, 0.5014, 0.7036], ["Ta", 0.6661, 0.0502, 0.7715], ["O", 0.2439, 0.6212, 0.806], ["O", 0.6627, 0.1813, 0.9106], ["Ta", 0.9725, 0.3893, 0.8441], ["O", 0.0799, 0.3381, 0.8706], ["O", 0.3235, 0.0038, 0.9145], ["Ta", 0.6211, 0.3123, 0.8841], ["N", 0.7035, 0.5267, 0.8042], ["Ta", 0.0054, 0.3356, 0.7295], ["Ta", 0.3484, 0.5423, 0.726], ["Ta", 0.8512, 0.8357, 0.9342], ["Ta", 0.9419, 0.0356, 0.8146], ["Ta", 0.6178, 0.6661, 0.6702], ["O", 0.6653, 0.8179, 0.9627], ["O", 0.4774, 0.9819, 0.9643], ["Ta", 0.4838, 0.882, 0.7173], ["O", 0.511, 0.8721, 0.7952], ["N", 0.0014, 0.6569, 0.6975], ["Ta", 0.3864, 0.0908, 0.7781], ["O", 0.1858, 0.0358, 0.6975], ["O", 0.2303, 0.8875, 0.7848], ["O", 0.3216, 0.1533, 0.6428], ["N", 0.5834, 0.2404, 0.7934], ["O", 0.8765, 0.0059, 0.9125], ["N", 0.0166, 0.1712, 0.7119], ["N", 0.4934, 0.7082, 0.7021], ["Ta", 0.9906, 0.6341, 0.8972], ["O", 0.4652, 0.6101, 0.7632], ["Ta", 0.0333, 0.1626, 0.8928], ["Ta", 0.4959, 0.312, 0.7234], ["O", 0.3223, 0.5134, 0.9156], ["Ta", 0.3308, 0.8616, 0.9352], ["Ta", 0.5048, 0.6556, 0.9346], ["O", 0.6302, 0.0251, 0.6947], ["Ta", 0.1764, 0.6518, 0.6754], ["O", 0.322, 0.6517, 0.9644], ["O", 0.1818, 0.8331, 0.9647], ["O", 0.3219, 0.1932, 0.8076], ["O", 0.7222, 0.5915, 0.6981], ["O", 0.6632, 0.3329, 0.9633], ["O", 0.7817, 0.0532, 0.8063], ["Ta", 0.2042, 0.3009, 0.7918], ["O", 0.3085, 0.6661, 0.6447], ["N", 0.6926, 0.3502, 0.6467], ["N", 0.1464, 0.315, 0.6463], ["N", 0.9704, 0.5961, 0.7601], ["Ta", 0.5206, 0.3598, 0.8243], ["N", 0.1527, 0.6573, 0.9184], ["O", 0.9172, 0.4224, 0.8055], ["Ta", 0.8425, 0.5392, 0.6656], ["N", 0.4913, 0.0308, 0.7506], ["O", 0.664, 0.8282, 0.6448], ["O", 0.8382, 0.3322, 0.6977]]}, "structure_after_r2scan": {"lattice_angstrom": [[9.228, 5.328, 0.0], [-9.228, 5.328, 0.0], [0.0, 0.0, 45.087]], "sites_fractional": [["Si", 0.0042, 0.5069, 0.6079], ["Si", 0.1706, 0.8369, 0.6073], ["Si", 0.001, 0.0008, 0.607], ["Si", 0.166, 0.3328, 0.6086], ["Si", 0.3308, 0.666, 0.6085], ["Si", 0.333, 0.1666, 0.6073], ["Si", 0.4986, 0.5014, 0.6086], ["Si", 0.6666, 0.8327, 0.6081], ["Si", 0.5011, 0.0058, 0.6082], ["Si", 0.6706, 0.3364, 0.6088], ["Si", 0.8301, 0.6701, 0.6067], ["Si", 0.8346, 0.1669, 0.6071], ["C", 0.1691, 0.6705, 0.5934], ["C", 0.3351, 0.0021, 0.5932], ["C", 0.1674, 0.1675, 0.5937], ["C", 0.3321, 0.5003, 0.5946], ["C", 0.4998, 0.8357, 0.5958], ["C", 0.5015, 0.3347, 0.5952], ["C", 0.6639, 0.6676, 0.5929], ["C", 0.8334, 0.9994, 0.5938], ["C", 0.6684, 0.1688, 0.5941], ["C", 0.8347, 0.5032, 0.5938], ["C", 0.0019, 0.835, 0.5943], ["C", 0.0007, 0.3365, 0.5944], ["Si", 0.1671, 0.6672, 0.5518], ["Si", 0.3337, 0.0001, 0.5517], ["Si", 0.1668, 0.1669, 0.552], ["Si", 0.3329, 0.4998, 0.5524], ["Si", 0.4997, 0.8336, 0.5527], ["Si", 0.5005, 0.3337, 0.5525], ["Si", 0.6658, 0.6666, 0.5517], ["Si", 0.8331, 0.9995, 0.5519], ["Si", 0.6669, 0.1671, 0.5521], ["Si", 0.8333, 0.5001, 0.552], ["Si", 0.0005, 0.8336, 0.552], ["Si", 0.0002, 0.3342, 0.5523], ["C", 0.1667, 0.5, 0.5381], ["C", 0.3333, 0.8333, 0.5381], ["C", 0.1667, 1.0, 0.5381], ["C", 0.3333, 0.3333, 0.5381], ["C", 0.5, 0.6667, 0.5381], ["C", 0.5, 0.1667, 0.5381], ["C", 0.6667, 0.5, 0.5381], ["C", 0.8333, 0.8333, 0.5381], ["C", 0.6667, 1.0, 0.5381], ["C", 0.8333, 0.3333, 0.5381], ["C", 0.0, 0.6667, 0.5381], ["C", 0.0, 0.1667, 0.5381], ["Si", 0.1667, 0.5, 0.4961], ["Si", 0.3333, 0.8333, 0.4961], ["Si", 0.1667, 1.0, 0.4961], ["Si", 0.3333, 0.3333, 0.4961], ["Si", 0.5, 0.6667, 0.4961], ["Si", 0.5, 0.1667, 0.4961], ["Si", 0.6667, 0.5, 0.4961], ["Si", 0.8333, 0.8333, 0.4961], ["Si", 0.6667, 1.0, 0.4961], ["Si", 0.8333, 0.3333, 0.4961], ["Si", 0.0, 0.6667, 0.4961], ["Si", 0.0, 0.1667, 0.4961], ["C", 0.1667, 0.6667, 0.4821], ["C", 0.3333, 0.0, 0.4821], ["C", 0.1667, 0.1667, 0.4821], ["C", 0.3333, 0.5, 0.4821], ["C", 0.5, 0.8333, 0.4821], ["C", 0.5, 0.3333, 0.4821], ["C", 0.6667, 0.6667, 0.4821], ["C", 0.8333, 0.0, 0.4821], ["C", 0.6667, 0.1667, 0.4821], ["C", 0.8333, 0.5, 0.4821], ["C", 0.0, 0.8333, 0.4821], ["C", 0.0, 0.3333, 0.4821], ["Si", 0.1667, 0.6667, 0.4403], ["Si", 0.3333, 0.0, 0.4403], ["Si", 0.1667, 0.1667, 0.4403], ["Si", 0.3333, 0.5, 0.4403], ["Si", 0.5, 0.8333, 0.4403], ["Si", 0.5, 0.3333, 0.4403], ["Si", 0.6667, 0.6667, 0.4403], ["Si", 0.8333, 0.0, 0.4403], ["Si", 0.6667, 0.1667, 0.4403], ["Si", 0.8333, 0.5, 0.4403], ["Si", 0.0, 0.8333, 0.4403], ["Si", 0.0, 0.3333, 0.4403], ["C", 1.0, 0.5, 0.4264], ["C", 0.1667, 0.8333, 0.4264], ["C", 0.0, 0.0, 0.4264], ["C", 0.1667, 0.3333, 0.4264], ["C", 0.3333, 0.6667, 0.4264], ["C", 0.3333, 0.1667, 0.4264], ["C", 0.5, 0.5, 0.4264], ["C", 0.6667, 0.8333, 0.4264], ["C", 0.5, 1.0, 0.4264], ["C", 0.6667, 0.3333, 0.4264], ["C", 0.8333, 0.6667, 0.4264], ["C", 0.8333, 0.1667, 0.4264], ["Si", 1.0, 0.5, 0.3844], ["Si", 0.1667, 0.8333, 0.3844], ["Si", 0.0, 0.0, 0.3844], ["Si", 0.1667, 0.3333, 0.3844], ["Si", 0.3333, 0.6667, 0.3844], ["Si", 0.3333, 0.1667, 0.3844], ["Si", 0.5, 0.5, 0.3844], ["Si", 0.6667, 0.8333, 0.3844], ["Si", 0.5, 1.0, 0.3844], ["Si", 0.6667, 0.3333, 0.3844], ["Si", 0.8333, 0.6667, 0.3844], ["Si", 0.8333, 0.1667, 0.3844], ["C", 0.1667, 0.6667, 0.3704], ["C", 0.3333, 0.0, 0.3704], ["C", 0.1667, 0.1667, 0.3704], ["C", 0.3333, 0.5, 0.3704], ["C", 0.5, 0.8333, 0.3704], ["C", 0.5, 0.3333, 0.3704], ["C", 0.6667, 0.6667, 0.3704], ["C", 0.8333, 0.0, 0.3704], ["C", 0.6667, 0.1667, 0.3704], ["C", 0.8333, 0.5, 0.3704], ["C", 0.0, 0.8333, 0.3704], ["C", 0.0, 0.3333, 0.3704], ["H", 0.1667, 0.6667, 0.3467], ["H", 0.3333, 0.0, 0.3467], ["H", 0.1667, 0.1667, 0.3467], ["H", 0.3333, 0.5, 0.3467], ["H", 0.5, 0.8333, 0.3467], ["H", 0.5, 0.3333, 0.3467], ["H", 0.6667, 0.6667, 0.3467], ["H", 0.8333, 0.0, 0.3467], ["H", 0.6667, 0.1667, 0.3467], ["H", 0.8333, 0.5, 0.3467], ["H", 0.0, 0.8333, 0.3467], ["H", 0.0, 0.3333, 0.3467], ["Si", 0.997, 0.4944, 0.0], ["Si", 0.1671, 0.8316, 0.0004], ["Si", 0.9979, 0.9954, 0.9993], ["Si", 0.166, 0.3335, 0.0011], ["Si", 0.3303, 0.6614, 0.0013], ["Si", 0.3346, 0.1681, 0.998], ["Si", 0.5004, 0.5005, 0.9992], ["Si", 0.6655, 0.8295, 0.9998], ["Si", 0.4957, 0.9959, 0.0002], ["Si", 0.6675, 0.3312, 0.0003], ["Si", 0.8335, 0.668, 0.9993], ["Si", 0.8303, 0.1629, 0.001], ["C", 0.1639, 0.6625, 0.0139], ["C", 0.3321, 0.0011, 0.0137], ["C", 0.1659, 0.1645, 0.0123], ["C", 0.3335, 0.4982, 0.0148], ["C", 0.4987, 0.8301, 0.0136], ["C", 0.5006, 0.3326, 0.013], ["C", 0.6669, 0.6656, 0.014], ["C", 0.8318, 0.9969, 0.0134], ["C", 0.6635, 0.163, 0.0141], ["C", 0.8332, 0.5001, 0.0131], ["C", 0.0006, 0.8317, 0.0139], ["C", 0.9975, 0.3297, 0.0147], ["Si", 0.1657, 0.6654, 0.0558], ["Si", 0.3331, 0.0009, 0.0555], ["Si", 0.1666, 0.1658, 0.0551], ["Si", 0.3337, 0.4999, 0.0561], ["Si", 0.5, 0.8326, 0.0557], ["Si", 0.5, 0.3331, 0.0553], ["Si", 0.6666, 0.6663, 0.0556], ["Si", 0.8329, 0.9991, 0.0556], ["Si", 0.6656, 0.1658, 0.0559], ["Si", 0.8334, 0.5005, 0.0555], ["Si", 0.0, 0.833, 0.0556], ["Si", 0.9995, 0.3328, 0.0561], ["C", 0.1667, 0.5, 0.0697], ["C", 0.3333, 0.8333, 0.0697], ["C", 0.1667, 1.0, 0.0697], ["C", 0.3333, 0.3333, 0.0697], ["C", 0.5, 0.6667, 0.0697], ["C", 0.5, 0.1667, 0.0697], ["C", 0.6667, 0.5, 0.0697], ["C", 0.8333, 0.8333, 0.0697], ["C", 0.6667, 1.0, 0.0697], ["C", 0.8333, 0.3333, 0.0697], ["C", 0.0, 0.6667, 0.0697], ["C", 0.0, 0.1667, 0.0697], ["Si", 0.1667, 0.5, 0.1117], ["Si", 0.3333, 0.8333, 0.1117], ["Si", 0.1667, 1.0, 0.1117], ["Si", 0.3333, 0.3333, 0.1117], ["Si", 0.5, 0.6667, 0.1117], ["Si", 0.5, 0.1667, 0.1117], ["Si", 0.6667, 0.5, 0.1117], ["Si", 0.8333, 0.8333, 0.1117], ["Si", 0.6667, 1.0, 0.1117], ["Si", 0.8333, 0.3333, 0.1117], ["Si", 0.0, 0.6667, 0.1117], ["Si", 0.0, 0.1667, 0.1117], ["C", 0.1667, 0.6667, 0.1257], ["C", 0.3333, 0.0, 0.1257], ["C", 0.1667, 0.1667, 0.1257], ["C", 0.3333, 0.5, 0.1257], ["C", 0.5, 0.8333, 0.1257], ["C", 0.5, 0.3333, 0.1257], ["C", 0.6667, 0.6667, 0.1257], ["C", 0.8333, 0.0, 0.1257], ["C", 0.6667, 0.1667, 0.1257], ["C", 0.8333, 0.5, 0.1257], ["C", 0.0, 0.8333, 0.1257], ["C", 0.0, 0.3333, 0.1257], ["Si", 0.1667, 0.6667, 0.1675], ["Si", 0.3333, 0.0, 0.1675], ["Si", 0.1667, 0.1667, 0.1675], ["Si", 0.3333, 0.5, 0.1675], ["Si", 0.5, 0.8333, 0.1675], ["Si", 0.5, 0.3333, 0.1675], ["Si", 0.6667, 0.6667, 0.1675], ["Si", 0.8333, 0.0, 0.1675], ["Si", 0.6667, 0.1667, 0.1675], ["Si", 0.8333, 0.5, 0.1675], ["Si", 0.0, 0.8333, 0.1675], ["Si", 0.0, 0.3333, 0.1675], ["C", 1.0, 0.5, 0.1814], ["C", 0.1667, 0.8333, 0.1814], ["C", 0.0, 0.0, 0.1814], ["C", 0.1667, 0.3333, 0.1814], ["C", 0.3333, 0.6667, 0.1814], ["C", 0.3333, 0.1667, 0.1814], ["C", 0.5, 0.5, 0.1814], ["C", 0.6667, 0.8333, 0.1814], ["C", 0.5, 1.0, 0.1814], ["C", 0.6667, 0.3333, 0.1814], ["C", 0.8333, 0.6667, 0.1814], ["C", 0.8333, 0.1667, 0.1814], ["Si", 1.0, 0.5, 0.2234], ["Si", 0.1667, 0.8333, 0.2234], ["Si", 0.0, 0.0, 0.2234], ["Si", 0.1667, 0.3333, 0.2234], ["Si", 0.3333, 0.6667, 0.2234], ["Si", 0.3333, 0.1667, 0.2234], ["Si", 0.5, 0.5, 0.2234], ["Si", 0.6667, 0.8333, 0.2234], ["Si", 0.5, 1.0, 0.2234], ["Si", 0.6667, 0.3333, 0.2234], ["Si", 0.8333, 0.6667, 0.2234], ["Si", 0.8333, 0.1667, 0.2234], ["C", 0.1667, 0.6667, 0.2374], ["C", 0.3333, 0.0, 0.2374], ["C", 0.1667, 0.1667, 0.2374], ["C", 0.3333, 0.5, 0.2374], ["C", 0.5, 0.8333, 0.2374], ["C", 0.5, 0.3333, 0.2374], ["C", 0.6667, 0.6667, 0.2374], ["C", 0.8333, 0.0, 0.2374], ["C", 0.6667, 0.1667, 0.2374], ["C", 0.8333, 0.5, 0.2374], ["C", 0.0, 0.8333, 0.2374], ["C", 0.0, 0.3333, 0.2374], ["H", 0.1667, 0.6667, 0.2611], ["H", 0.3333, 0.0, 0.2611], ["H", 0.1667, 0.1667, 0.2611], ["H", 0.3333, 0.5, 0.2611], ["H", 0.5, 0.8333, 0.2611], ["H", 0.5, 0.3333, 0.2611], ["H", 0.6667, 0.6667, 0.2611], ["H", 0.8333, 0.0, 0.2611], ["H", 0.6667, 0.1667, 0.2611], ["H", 0.8333, 0.5, 0.2611], ["H", 0.0, 0.8333, 0.2611], ["H", 0.0, 0.3333, 0.2611], ["O", 0.4234, 0.4257, 0.8086], ["O", 0.9911, 0.4726, 0.9632], ["Ta", 0.8082, 0.2975, 0.9375], ["Ta", 0.163, 0.4809, 0.936], ["Ta", 0.0033, 0.1585, 0.6658], ["Be", 0.7677, 0.6739, 0.817], ["O", 0.9831, 0.9763, 0.9632], ["Ta", 0.4814, 0.6639, 0.8001], ["O", 0.8458, 0.2825, 0.8477], ["O", 0.9062, 0.8234, 0.814], ["O", 0.9718, 0.8482, 0.7341], ["Ta", 0.3237, 0.0075, 0.6707], ["O", 0.9681, 0.7906, 0.9064], ["O", 0.6747, 0.7018, 0.913], ["N", 0.0951, 0.2707, 0.8155], ["N", 0.8343, 0.1548, 0.6458], ["O", 0.7092, 0.4294, 0.7431], ["N", 0.8225, 0.4593, 0.9066], ["N", 0.8148, 0.6697, 0.6446], ["O", 0.1698, 0.3538, 0.9653], ["Ta", 0.111, 0.0495, 0.7348], ["N", 0.5, 0.5047, 0.9613], ["N", 0.3411, 0.1533, 0.7489], ["O", 0.6993, 0.9237, 0.743], ["O", 0.6322, 0.6874, 0.823], ["N", 0.4219, 0.3959, 0.7136], ["O", 0.3052, 0.69, 0.7488], ["O", 0.1909, 0.1601, 0.9101], ["O", 0.6237, 0.4604, 0.8596], ["O", 0.5043, 0.0325, 0.6449], ["Ta", 0.176, 0.6602, 0.7794], ["N", 0.3231, 0.8377, 0.6933], ["O", 0.5084, 0.1775, 0.6938], ["Be", 0.4624, 0.3501, 0.9477], ["O", 0.8381, 0.6872, 0.963], ["N", 0.0158, 0.537, 0.646], ["Be", 0.3158, 0.1372, 0.9247], ["O", 0.9942, 0.3111, 0.9187], ["N", 0.5024, 0.5136, 0.6466], ["O", 0.9965, 0.005, 0.6441], ["O", 0.4651, 0.8064, 0.9191], ["O", 0.4794, 0.3023, 0.9149], ["O", 0.0076, 0.0563, 0.8565], ["Ta", 0.7042, 0.1856, 0.6713], ["Ta", 0.808, 0.4117, 0.782], ["Ta", 0.8924, 0.6439, 0.7277], ["O", 0.3519, 0.1924, 0.9611], ["N", 0.187, 0.3772, 0.7562], ["O", 0.8201, 0.1675, 0.9647], ["O", 0.0436, 0.5808, 0.8583], ["O", 0.1913, 0.8516, 0.6442], ["N", 0.0897, 0.0718, 0.7774], ["O", 0.5383, 0.2039, 0.8535], ["O", 0.8495, 0.2404, 0.7579], ["N", 0.1648, 0.4847, 0.7041], ["Ta", 0.6839, 0.0328, 0.771], ["O", 0.2782, 0.6054, 0.8091], ["O", 0.6676, 0.184, 0.9097], ["Ta", 0.0297, 0.4011, 0.8415], ["O", 0.1192, 0.3448, 0.871], ["O", 0.3249, 0.0005, 0.9145], ["Ta", 0.6222, 0.3203, 0.8884], ["N", 0.7404, 0.5094, 0.8059], ["Ta", 0.0233, 0.3203, 0.7303], ["Ta", 0.3619, 0.5279, 0.7267], ["Ta", 0.8574, 0.8329, 0.934], ["Ta", 0.9647, 0.0192, 0.8152], ["Ta", 0.624, 0.6586, 0.6699], ["O", 0.6641, 0.8169, 0.9628], ["O", 0.4778, 0.9798, 0.9643], ["Ta", 0.4885, 0.8682, 0.717], ["O", 0.5394, 0.8587, 0.7945], ["N", 0.0048, 0.6403, 0.6969], ["Ta", 0.4011, 0.0676, 0.7802], ["O", 0.2028, 0.027, 0.6985], ["O", 0.2478, 0.858, 0.7875], ["O", 0.3252, 0.1469, 0.6435], ["N", 0.6063, 0.2257, 0.7912], ["O", 0.8802, 0.0039, 0.9123], ["N", 0.0283, 0.1548, 0.7124], ["N", 0.4987, 0.6928, 0.7022], ["Ta", 0.997, 0.6313, 0.8957], ["O", 0.4911, 0.6018, 0.7618], ["Ta", 0.0398, 0.161, 0.8931], ["Ta", 0.5112, 0.2957, 0.726], ["O", 0.33, 0.5144, 0.9158], ["Ta", 0.3308, 0.8584, 0.9357], ["Ta", 0.5109, 0.6626, 0.9347], ["O", 0.6298, 0.0045, 0.6927], ["Ta", 0.1804, 0.6357, 0.6765], ["O", 0.3234, 0.653, 0.9642], ["O", 0.182, 0.8321, 0.9646], ["O", 0.346, 0.1683, 0.8099], ["O", 0.7276, 0.5774, 0.6975], ["O", 0.6826, 0.3284, 0.9637], ["O", 0.8082, 0.0351, 0.8041], ["Ta", 0.2314, 0.281, 0.7907], ["O", 0.3107, 0.6563, 0.6448], ["N", 0.6993, 0.3421, 0.6472], ["N", 0.1456, 0.3088, 0.6463], ["N", 0.9829, 0.5841, 0.7573], ["Ta", 0.5489, 0.3442, 0.824], ["N", 0.1545, 0.6533, 0.9184], ["O", 0.0012, 0.4729, 0.8012], ["Ta", 0.8469, 0.5348, 0.6645], ["N", 0.5034, 0.0059, 0.7506], ["O", 0.6673, 0.8205, 0.6448], ["O", 0.8482, 0.3014, 0.6983]]}, "definitions": "The barrier for holes is the channel's valence edge less the insulator's, and that for electrons is the insulator's conduction edge less the channel's. By our own rule, the glass's valence edge passes over one filled level for every 20 anions, which in oxides usually puts it 0.2 to 0.7 eV under the highest, and with nitrogen can put it further. Its conduction edge passes over up to as many empty levels that are spread over fewer than ten atoms.", "run_times": ["r²SCAN and HSE06 on the channel's crystal (8 atoms): 8 s on 16 vCPUs (Intel Xeon).", "melt, quench and vibrations of the glass with PET-MAD, 6 runs (101 atoms): 1,481 to 1,685 s each on 4 vCPUs (AMD EPYC).", "r²SCAN relaxation of the glass in the DFT code, 6 runs (101 atoms): 166 to 903 s each on 16 vCPUs (Intel Xeon).", "levels of the glass in the DFT code, once with HSE06 and twice with dielectric-dependent PBE0, 6 runs (101 atoms): 319 to 426 s each on 16 vCPUs (Intel Xeon).", "melt and quench of the insulator on the channel with PET-MAD, 10 runs (276 atoms): 1,083 to 1,763 s each on 16 vCPUs (AMD EPYC).", "r²SCAN relaxation of the stack in the DFT code, 10 runs (372 atoms): 235 to 681 s each on 16 vCPUs (Intel Xeon)."]}